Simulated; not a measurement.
{"formula": "Na2PtH6", "space_group": "Fm-3m", "property": "point defect", "of": {"defect": "interstitial Na"}, "method": {"name": "r²SCAN supercell at one k-point, searched from several starting structures in PBEsol, corrected for its size, and set against HSE06's band edges", "program": "VASP 6.6.1, with our DFT code for the band edges and the permittivity, and pydefect 0.10.1 for the correction"}, "notes": ["Charges from +1 to −1 were calculated, in a supercell of 72 atoms whose images lie 10.3 Å apart. There, at one mean-value k-point, away from Γ, VASP relaxed seven defect structures with PBEsol, and then, with r²SCAN, the best at each charge that the defect held. A relaxation stops, often at its first step in the second functional, once it is predicted to gain under 4 meV more in the first or 8 meV in the second, and that gain is counted. One that runs out of steps may have up to 50 meV left. The size correction (after Kumagai and Oba) uses a static permittivity of 6.6.", "This method can miss carriers that trap themselves on low-spin Co in its oxides, so it may miss one on Pt here, and a shallow level may in truth be deep.", "Only its likeliest places were calculated, so a lower one may have been missed. Only the nearest neighbours are listed, so longer bonds may be left out. In such a compound of Pt, HSE06's gap may be too wide as well as too narrow, and the levels' depths err with it. The edges' error also passes into the formation energies of charged states, and of those with a shallow or localised carrier.", "The remaining notes are on the crystal's structure and ground state.", "The gap in r²SCAN is typically 20 to 30% too narrow, by our tests.", "With spin–orbit coupling a gap in r²SCAN is usually too narrow, so it needn't be nearer the real one than the gap without."], "caution": "Some of these results are doubtful; see the notes after them.", "structure": {"cell": {"a": 7.266}, "sites": [["Na", "8c", 0.25, 0.25, 0.25], ["Pt", "4a", 0, 0, 0], ["H", "24e", 0.2251, 0, 0]], "relaxed_in": "r²SCAN", "starting_structure": "a calculated one from the Materials Project"}, "values": {"host_band_gap_eV": 4.61, "stable_charges": [1, 0], "transition_levels": [{"charges": "+1/0", "above_valence_band_eV": 4.47, "below_conduction_band_eV": 0.13, "kind": "shallow donor"}], "formation_energy_with_fermi_level_at_valence_band_top_eV": {"+1": -3.07, "0": 1.4}, "formation_energy_with_fermi_level_in_mid_gap_eV": -0.77, "growth_for_these_energies": {"chemical_potentials_from_elements_at_0_K_eV": {"Na": -0.18}, "in_equilibrium_with": ["solid Na₂PtH₄ from the Materials Project", "solid NaH from the Materials Project"]}, "opposite_growth": {"chemical_potentials_from_elements_at_0_K_eV": {"Na": -0.6}, "in_equilibrium_with": ["solid Na₂PtH₄ from the Materials Project", "solid NaPt₂ from the Materials Project"], "adds_to_formation_energy_eV": 0.42}}, "ground_state": {"method": "r²SCAN", "program": "our DFT code", "energy_above_hull_meV_per_atom": 0, "magnetic_order": "none"}, "notes_on_the_results": {"notes": ["Aligned by the mean electrostatic potential, HSE06's valence-band top lies 0.38 eV below r²SCAN's, and its conduction-band bottom 0.27 eV above r²SCAN's, whose gap is 3.95 eV with the supercell's settings. These values leave out spin–orbit coupling, which narrows the ground state's gap by 0.15 eV. Unless it is said below, a deep level stays put while those edges move, so its depth changes by that edge's shift.", "The level (+1/0) is shallow: no deeper state of its electron was found by a search that began in PBEsol, and a hydrogen-like model with a calculated band mass of 0.42 free-electron masses binds it by roughly 0.13 eV.", "At a charge of +1, it has 6 H at 2.03 Å.", "By these energies the crystal can't form from H₂ at 1000 K and 1 bar (−0.71 eV for H), so the growth that needs the least of that gas is taken, whether or not it is the best. From its element at 0 K, whatever else that would form, it costs 0.18 eV less.", "These numbers aren't settled, and are only for information. With the Fermi level at the valence-band top, the formation energy came out at 6.47 eV at a charge of −1.", "With the Fermi level less than 3.07 eV above the valence-band top its energy is below zero, so it would form until it had pushed the Fermi level back."], "on_the_method": {"known_error": "This sort of defect wasn't checked systematically, but donors' levels deeper than 0.1 eV were 0.4 eV from measured ones on average, and anion vacancies' 0.6 eV; formation energies were 0.5 eV off for Schottky and Frenkel pairs, nearly all in halides, and a like calculation of neutral oxygen vacancies was 0.8 eV off."}}, "run_times": {"this_property": ["Our DFT code, r²SCAN single point (9 atoms, 5×5×5 k-mesh): 3 s on 4 vCPUs (Intel Xeon 6975P-C).", "Our DFT code, HSE06 single point with band energies (9 atoms, 4×4×4 k-mesh, bands at 1 k-point): 6 s on 16 vCPUs (Intel Xeon).", "Our DFT code, r²SCAN single point with band energies (9 atoms, 6×6×6 k-mesh, bands at 4 k-points): 5 s on 4 vCPUs (Intel Xeon).", "Our DFT code, r²SCAN DFPT Γ-point phonons, permittivity and Born charges with their ground state (9 atoms, 5×5×5 k-mesh, further k-points of its own for the field's response): 14 s on 4 vCPUs (Intel Xeon).", "pydefect, finite-size charge corrections, 7 runs: 2 to 3 s each on 4 vCPUs (AMD EPYC), summing to 16 s.", "Its runs, timed or not, include those on the perfect crystal, and any on an element, but not those behind its hull of competing phases."]}}